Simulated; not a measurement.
{"formula": "Tm4Mn4Sn7", "space_group": "I4/mmm", "property": "electric field gradients and quadrupole couplings", "method": {"name": "r²SCAN", "program": "our DFT code", "known_error": "In our tests on 74 crystals, none a known magnet or with a U, 83 quadrupole couplings lay typically 10% from the measured ones, but small ones can be far off, and in four salts with nearly degenerate d orbitals Fe's Mössbauer splittings were mostly 1.6 to 3 times too large."}, "notes": ["The gradients are for atoms at rest. Vzz is the tensor's principal value of largest size. A coupling is the size of eQVzz/h, for the isotope's tabulated quadrupole moment Q (Stone, IAEA, INDC(NDS)-0833, 2021). A site's number counts its element's sites in the structure's order.", "Spin–orbit coupling is left out, which can move the gradients at and beside Sn. In our tests it moved some heavy elements' by next to nothing, and Bi's in Bi₂Se₃ by over half.", "The gradients are those of the magnetic state, whose order, uneven filling of the orbitals or slight distortion can give a site a gradient or an asymmetry that the structure's symmetry forbids. Where it makes a site's atoms differ, the largest is given. An NQR line leaves out the hyperfine field of that order, which would split it.", "In our tests on five metals of lanthanides with 4f in the core, each relaxed in both codes, our DFT code's and VASP's gradients at atoms other than the lanthanide and Pt differed by up to a quarter, and small ones and their asymmetries by more.", "Any hyperfine field from the 4f moments of Tm is left out.", "The remaining notes are on the crystal's structure and ground state.", "Tm is calculated as trivalent, with its 4f electrons held in the core, so their moment and levels are left out. Its PAW file is pslibrary's, regenerated with an added f projector that was set by agreement with VASP.", "r²SCAN can give a metal moments that are too large, or that the real one lacks, and can choose the wrong order."], "caution": "Some of these results are doubtful; see the notes after them.", "structure": {"cell": {"a": 14.951, "c": 5.943}, "sites": [["Tm", "8h", 0.3612, 0.3612, 0], ["Tm", "8i", 0.1928, 0, 0], ["Mn", "16k", 0.1503, 0.6503, 0.25], ["Sn", "4e", 0, 0, 0.2506], ["Sn", "8h", 0.2013, 0.2013, 0], ["Sn", "8i", 0.4037, 0, 0], ["Sn", "8j", 0.2168, 0.5, 0]], "relaxed_in": "r²SCAN", "starting_structure": "a measured one from the Crystallography Open Database"}, "values": {"sites": {"Tm1": {"Vzz_1e21_V_per_m2": null}, "Tm2": {"Vzz_1e21_V_per_m2": null}, "Mn": {"Vzz_1e21_V_per_m2": -1.29, "asymmetry": 0.3, "Vzz_axis": "towards a neighbouring Mn", "isotope": "55Mn", "quadrupole_coupling_size_MHz": 10.3, "highest_NQR_line_MHz": 3.05}, "Sn1": {"Vzz_1e21_V_per_m2": 18.7, "asymmetry": 0.0}, "Sn2": {"Vzz_1e21_V_per_m2": 3.21, "asymmetry": 0.26}, "Sn3": {"Vzz_1e21_V_per_m2": 10.2, "asymmetry": 0.43}, "Sn4": {"Vzz_1e21_V_per_m2": -6.58, "asymmetry": 0.02}}}, "ground_state": {"method": "r²SCAN", "program": "our DFT code", "energy_above_hull_meV_per_atom": 0, "magnetic_order_without_4f_moments": "antiferromagnetic"}, "notes_on_the_results": {"notes": ["In 10²¹ V/m², Vzz comes out as +6.44 (asymmetry 0.22) at Tm1 and +6.14 (asymmetry 0.86) at Tm2. That isn't given as a value, since the 4f electrons are frozen as a round shell, which leaves out their own gradient.", "By Löwdin's projections, Mn's d orbitals hold 5.62 electrons, and dxy + dx²−y² − (dxz + dyz)/2 − dz² is −0.02, with z along the axis of Vzz. These counts move charge from anions to cations, so they compare only between sites with like neighbours, and to about 0.03 electron. A positive imbalance makes Vzz more positive, but uneven p orbitals, which aren't counted, often outweigh it.", "At Sn1, Sn2, Sn3 and Sn4, a coarser mesh of k-points may change the gradient by up to a quarter, or by 0.04 × 10²¹ V/m² where it is small.", "Where the asymmetry is near 1, Vzz's sign and axis say little."]}, "run_times": {"this_property": ["Our DFT code, r²SCAN single point with electric field gradients, 2 runs (60 atoms, spin-polarised): 3.1 min (63 k-points) and 8.6 min (80 k-points) on 16 vCPUs.", "Our DFT code, r²SCAN single point (60 atoms, 80 k-points, spin-polarised): 11 min on 16 vCPUs (Intel Xeon).", "Together these used 6.0 vCPU-hours."]}}